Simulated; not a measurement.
{"formula": "Sr3Rh4Ge4", "space_group": "I-43m", "property": "orbital make-up of the electronic states", "method": {"name": "r²SCAN, with Löwdin's projections of the states", "program": "our DFT code", "known_error": "In our tests on 61 crystals, our DFT code and VASP agreed within 0.05 eV on a centre and 1 point on a share nine times in ten, but another choice of orbitals often changes a share by 10 to 60% of itself, and typically moves a centre by 0.1 eV, or by 0.3 for an early metal's d and 0.7 for a metal's p."}, "notes": ["Our DFT code projects the states on free atoms' orbitals, made orthogonal by Löwdin's method, and our own script averages over energy, so counts and shares are approximate.", "A shell's centre is the mean energy of the middle 80% of its filled states, over all its element's atoms, and its marks are the means around their 10% and 90% points. Its count includes its share of the bonds, so a formally empty shell has one too.", "Energies are from the Fermi level, and states are counted down to −12 eV, or −17 for Ge 4s and Ge 4p. A shell may have gaps between its marks, so its centre is a mean and needn't be a level. Weight in a distant band can pull a mark far out, and the centre too.", "Densities of states are of both spins, and are converged to about 5%, except beside narrow peaks and in dips. Those at the Fermi level are averaged over about 0.1 eV, so beside a steep edge they take in its tail.", "The rest of the states lies in shells that aren't named, such as most elements' outer s, or in no orbital, as between the atoms. Most metals' empty p shells aren't projected on, so their neighbours' counts and shares take in part of that weight.", "The empty d shell of Sr is projected on for the shares, and not for the counts.", "The d shell of Sr is wide enough to take in part of the neighbours' states, so its weight at the Fermi level can be too high."], "structure": {"cell": {"a": 7.706}, "sites": [["Sr", "6b", 0, 0.5, 0.5], ["Rh", "8c", 0.1337, 0.1337, 0.1337], ["Ge", "8c", 0.3146, 0.3146, 0.3146]], "relaxed_in": "r²SCAN", "starting_structure": "a calculated one, made by putting other elements into a structure from the Materials Project or the Crystallography Open Database and relaxing it with the learned potential PET-OMat"}, "values": {"filled_shells": {"Rh 4d": {"electrons_per_atom": 8.5, "centre_eV": -2.71, "lower_mark_eV": -4.5, "upper_mark_eV": -1.1}, "Ge 4s": {"electrons_per_atom": 1.5, "centre_eV": -8.94, "lower_mark_eV": -9.7, "upper_mark_eV": -4.9}, "Ge 4p": {"electrons_per_atom": 3.1, "centre_eV": -2.99, "lower_mark_eV": -4.7, "upper_mark_eV": -0.7}}, "states_at_the_fermi_level_per_eV_per_atom": 0.42, "mean_states_per_eV_per_atom_in_ranges_from_the_fermi_level": {"−1.5 to 0 eV": 0.52, "−0.3 to 0 eV": 0.5, "0 to 0.3 eV": 0.3, "0 to 1.5 eV": 0.43}, "shares_at_the_fermi_level_percent": {"Rh 4d": 37, "Ge 4p": 29, "Sr 4d": 21, "Ge 4s": 4, "the rest": 9}, "states_at_the_fermi_level_per_eV_per_atom_of_its_element": {"Sr 4d": 0.33, "Rh 4d": 0.43, "Ge 4s": 0.045, "Ge 4p": 0.33}}, "ground_state": {"method": "r²SCAN", "program": "our DFT code", "energy_above_hull_meV_per_atom": 11, "magnetic_order": "none"}, "notes_on_the_results": {"notes": ["Within 1.5 eV of the Fermi level the density of states, per eV and atom and averaged over about 0.1 eV, is highest (1.00) at +0.90 eV. It stays above half of that from +0.73 to +1.18 eV. Within 1.5 eV of the Fermi level it is lowest (0.16) at +0.60 eV."]}, "run_times": {"this_property": ["Our DFT code, r²SCAN single point with density of states, 2 runs (11 atoms, 7×7×7 k-mesh, 12×12×12 k-mesh for the density of states): 21 to 22 s each on 16 vCPUs (AMD EPYC).", "Of these, the runs added for the analysis of the shells (methods run: r²SCAN) used 5.6 vCPU-minutes.", "Of these, the runs added for the analysis of the Fermi level (methods run: r²SCAN) used 5.9 vCPU-minutes.", "A calculation may also rest on runs that weren't added for it."]}}